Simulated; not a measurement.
{"formula": "MgPtZn", "space_group": "P-6m2", "property": "orbital make-up of the electronic states", "method": {"name": "r²SCAN, with Löwdin's projections of the states", "program": "our DFT code", "known_error": "In our tests on 61 crystals, our DFT code and VASP agreed within 0.05 eV on a centre and 1 point on a share nine times in ten, but another choice of orbitals often changes a share by 10 to 60% of itself, and typically moves a centre by 0.1 eV, or by 0.3 for an early metal's d and 0.7 for a metal's p."}, "notes": ["Our DFT code projects the states on free atoms' orbitals, made orthogonal by Löwdin's method, and our own script averages over energy, so counts and shares are approximate.", "A shell's centre is the mean energy of the middle 80% of its filled states, over all its element's atoms, and its marks are the means around their 10% and 90% points. Its count includes its share of the bonds, so a formally empty shell has one too.", "In our tests against measurement (in arXiv:1505.05245 and arXiv:2007.11150), r²SCAN put the d states of Zn and Cd 1.6 to 3.2 eV too high.", "Energies are from the Fermi level, and states are counted down to −12 eV, or −17 for Zn 3d. A shell may have gaps between its marks, so its centre is a mean and needn't be a level. Weight in a distant band can pull a mark far out, and the centre too.", "Densities of states are of both spins, and are converged to about 5%, except beside narrow peaks and in dips. Those at the Fermi level are averaged over about 0.1 eV, so beside a steep edge they take in its tail.", "These states are calculated without spin–orbit coupling, which would split Pt 5d."], "caution": "Some of these results are doubtful; see the notes after them.", "values": {"filled_shells": {"Pt 5d": {"electrons_per_atom": 9.4, "centre_eV": -3.39, "lower_mark_eV": -5.2, "upper_mark_eV": -1.9}, "Zn 3d": {"electrons_per_atom": 10.0, "centre_eV": -7.5, "lower_mark_eV": -7.7, "upper_mark_eV": -6.9}}, "states_at_the_fermi_level_per_eV_per_atom": 0.27, "mean_states_per_eV_per_atom_in_ranges_from_the_fermi_level": {"−1.5 to 0 eV": 0.31, "−0.3 to 0 eV": 0.29, "0 to 0.3 eV": 0.26, "0 to 1.5 eV": 0.25}, "shares_at_the_fermi_level_percent": {"Pt 5d": 21, "Zn 3d": 1, "the rest": 79}, "states_at_the_fermi_level_per_eV_per_atom_of_its_element": {"Pt 5d": 0.17, "Zn 3d": 0.007}}, "structure": {"cell": {"a": 4.347, "c": 2.894}, "sites": [["Mg", "1a", 0, 0, 0], ["Pt", "1d", "1/3", "2/3", 0.5], ["Zn", "1f", "2/3", "1/3", 0.5]], "relaxed_in": "r²SCAN", "starting_structure": "a calculated one from the Alexandria database"}, "ground_state": {"method": "r²SCAN", "program": "our DFT code", "energy_above_hull_meV_per_atom": 55, "magnetic_order": "none"}, "notes_on_the_results": {"notes": ["Within 1.5 eV of the Fermi level the density of states, per eV and atom and averaged over about 0.1 eV, is highest (0.37) at the lower end of that range. Within 1.5 eV of the Fermi level it is lowest (0.22) at +1.40 eV.", "The rest of the states lies in shells that aren't named, such as most elements' outer s, or in no orbital, as between the atoms. At the Fermi level it is so large that the named shells are a poor description. Most metals' empty p shells aren't projected on, so their neighbours' counts and shares take in part of that weight.", "The remaining notes are on the crystal's structure and ground state.", "The crystal lies 55 meV per atom above another structure of this formula, one built by analogy with a form of MgCoZn, in space group Imma."]}, "run_times": {"this_property": ["Our DFT code, r²SCAN single point with density of states (3 atoms, 1,200 k-points, 7,452-point k-mesh for the density of states): 29 s on 4 vCPUs (Intel Xeon)."]}}